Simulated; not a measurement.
{"formula": "BaCa2MgSi2O8", "space_group": "P-3", "property": "point defect", "of": {"defect": "Dy on Ca's site"}, "method": {"name": "HSE06 supercell at one k-point, with the atoms held where r²SCAN left them after a search in PBEsol, and corrected for its size, with the 4f electrons of Dy held in the core, as many as Dy³⁺ has", "program": "VASP 6.6.1, with our DFT code for the band gap and the permittivities, and pydefect 0.10.1 for the correction", "known_error": "This sort of defect wasn't checked systematically, but donors' levels deeper than 0.1 eV were 0.3 eV from measured ones on average, and anion vacancies' 0.5 eV; any level at which the 4f shell of Dy gains or loses an electron is missing, and so is any charge that needs one."}, "notes": ["Charges from +1 to −1 were calculated, in a supercell of 112 atoms whose images lie 10.9 Å apart. There, at one mean-value k-point, away from Γ, VASP relaxed eleven defect structures with PBEsol, and then, with r²SCAN, the best at each charge that the defect held. A relaxation stops, often at its first step in the second functional, once it is predicted to gain under 4 meV more in the first or 8 meV in the second, and that gain is counted. One that runs out of steps may have up to 50 meV left. The size correction (after Kumagai and Oba) uses a static permittivity of 10.2 to 13.8 by axis.", "The 4f electrons of Dy are held in the core, so any band edge, level or trapping that they would bring is left out.", "This Dy has its usual valence at a charge of +1, so at −1 the last electrons may be trapped on the host's atoms beside it. Only the nearest neighbours are listed, so longer bonds may be left out.", "The remaining notes are on the crystal's structure and ground state.", "The gap in r²SCAN is typically 20 to 30% too narrow, by our tests."], "caution": "Some of these results are doubtful; see the notes after them.", "values": {"host_band_gap_eV": 6.93, "stable_charges": null, "transition_levels": [{"charges": "+1/-1", "above_valence_band_eV": null, "below_conduction_band_eV": null}]}, "structure": {"cell": {"a": 5.425, "c": 6.8}, "sites": [["Ba", "1a", 0, 0, 0], ["Ca", "2d", "1/3", "2/3", 0.3407], ["Mg", "1b", 0, 0, 0.5], ["Si", "2d", "1/3", "2/3", 0.7727], ["O", "2d", "1/3", "2/3", 0.0085], ["O", "6g", 0.1163, 0.3544, 0.6752]], "relaxed_in": "r²SCAN", "starting_structure": "a measured one from the Crystallography Open Database"}, "ground_state": {"method": "r²SCAN", "program": "our DFT code", "energy_above_hull_meV_per_atom": 0, "magnetic_order": "none"}, "notes_on_the_results": {"notes": ["VASP then ran HSE06 on three of the defect's structures and on the perfect cell, with the atoms held. Those are the states that were stable in r²SCAN or might become so, and the hybrid hasn't tested any other charge. The valence-band top is the perfect cell's highest level, moved by r²SCAN's step from its k-point to the true top, and the gap of 6.9 eV is HSE06's by our DFT code.", "As the Fermi level rises through the gap, the defect's charge seems to go from +1 to −1. (+1/−1) isn't settled: at a charge of 0, the study in r²SCAN, with self-interaction taken out, traps its electron, and the hybrid binds it less than that study does, and by under 0.6 eV if at all, on a structure from that study. Whatever that state's energy, the charges +1 and −1 cross 6.43 eV above the valence-band top and 0.51 eV below the conduction-band bottom, so the donor level is at least that deep. The charge of −1 may not be stable at all, since the state at a charge of 0 may lie lower.", "Counting from the valence-band top, the study from r²SCAN's energies, in the same gap, has (+1/0) at 5.91 eV; (0/−1) unsettled at 6.93 eV. That study's energy at a charge of 0 isn't plain r²SCAN's, whose self-interaction tends to spread a carrier. The trapped electron's energy is taken from its orbital, as calculated in the same structure without that carrier. Not all of that study's levels are settled.", "At a charge of +1, it has 7 O at 2.21 to 2.63 Å, where Ca had 7 O at 2.26 to 2.73 Å. At a charge of −1, it has 6 O at 2.22 to 2.83 Å, where Ca had 7 O at 2.26 to 2.73 Å (of which 1 O is now 3.07 Å away), and lies 0.3 Å off the site.", "With self-interaction taken out, the study in r²SCAN traps an electron 1.03 eV from the conduction-band bottom, at a charge of 0. Methods can differ by half an eV or more on such a carrier, even on one structure.", "These further numbers aren't settled. A state at a charge of 0 isn't counted, since a carrier is bound less than in r²SCAN with its self-interaction taken out. If it is counted, then by HSE06's own states, at +1, 0 and −1, the metastable (+1/0) lies 0.39 eV below the conduction-band bottom.", "HSE06 often makes so wide a gap too narrow, by a few tenths of an eV or, in the widest, by over 2 eV, so levels may lie further from one edge or both than is given, and one just inside the true gap may be missed.", "The remaining notes are on the crystal's structure and ground state.", "Learned potentials relaxed some other structures of this formula and put them higher, and DFT didn't calculate them, so one may still be lower."]}, "run_times": {"this_property": ["Our DFT code, r²SCAN single point (14 atoms, 72 k-points): 8 s on 4 vCPUs (AMD EPYC).", "Our DFT code, HSE06 single point with band energies (14 atoms, 36 k-points, bands at 1 k-point): 34 s on 16 vCPUs (AMD EPYC).", "Our DFT code, r²SCAN single point with band energies (14 atoms, 135 k-points, bands at 4 k-points): 8 s on 4 vCPUs (AMD EPYC).", "Our DFT code, r²SCAN DFPT Γ-point phonons, permittivity and Born charges with their ground state (14 atoms, 72 k-points, further k-points of its own for the field's response): 18 s on 16 vCPUs (AMD EPYC).", "pydefect, finite-size charge corrections, 19 runs: 2 to 4 s each on 4 vCPUs, summing to 52 s.", "Its runs, timed or not, include those on the perfect crystal, and the semilocal search for the defect's structures."]}}